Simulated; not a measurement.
{"formula": "Ba3GeO", "space_group": "I4/mcm", "property": "relaxed structure and formation energy", "method": {"name": "r²SCAN+rVV10", "program": "dft", "known_error": "On compounds with a large volume per atom in our tests, it missed measured formation enthalpies by 0.06 eV per atom and volumes by 1.7% on average. Its competing phases and elements may have used one too. Put on one zero, their energies agreed within 0.13 meV per atom in nine of ten, but about one magnetic run in fifty ended in another state."}, "notes": ["A learned potential took the relaxation's first steps, and DFT finished it. No distortion of lower symmetry was looked for, except any that an order of spins or orbitals brings, so the crystal may be unstable against one.", "The hull is built from a list of measured and predicted phases of these elements, in the same method. Most of those were relaxed by a learned potential and then loosely by DFT, which in a few left the potential's cell as it was.", "A label such as Ba1 counts that element's sites, in the structure's order.", "The formation energy is relative to bcc Ba, diamond Ge and O₂ molecules."], "caution": "Some of these results are doubtful; see the notes after them.", "structure": {"cell": {"a": 7.524, "c": 10.747}, "sites": [["Ba", "4a", 0, 0, 0.25], ["Ba", "8h", 0.1987, 0.6987, 0], ["Ge", "4b", 0, 0.5, 0.25], ["O", "4c", 0, 0, 0]], "relaxed_in": "r²SCAN+rVV10", "before_relaxation": {"source": "a calculated one from the Open Quantum Materials Database", "space_group": "I4/mcm", "cell": {"a": 7.597, "c": 10.93}, "sites": [["Ba", "4a", 0, 0, 0.25], ["Ba", "8h", 0.1946, 0.6946, 0], ["Ge", "4b", 0, 0.5, 0.25], ["O", "4c", 0, 0, 0]]}}, "values": {"formation_energy_eV_per_atom": -1.553, "energy_above_hull_meV_per_atom": 9, "cohesive_energy_eV_per_atom": 4.27, "band_gap_eV": 0.17, "gap_is_direct": true, "least_direct_gap_eV": 0.17, "density_g_per_cm3": 5.47, "volume_Å3_per_atom": 30.42, "magnetic_order": "none", "dimensions_of_bonding": 3, "is_polar": false, "nearest_neighbours_Å": {"Ba–O": 2.69, "Ba–Ge": 3.42}, "neighbours": {"Ba1": "2 O at 2.69 Å (180° apart) and 4 Ge at 3.76 Å", "Ba2": "2 O at 2.72 Å (157° apart), 4 Ge (2 at 3.42 and 2 at 4.18 Å) and 8 Ba (4 at 3.82 and 4 at 3.84 Å)", "Ge": "12 Ba (4 at 3.42, 4 at 3.76 and 4 at 4.18 Å)", "O": "6 Ba (2 at 2.69 and 4 at 2.72 Å) [OBa₆ octahedron]"}, "lowest_mixture_of_other_formulas": [{"formula": "Ba2Ge", "space_group": "Pnma", "share_of_atoms": 0.6, "formation_energy_eV_per_atom": -0.662, "structure_is_from": "the Materials Project"}, {"formula": "BaO", "space_group": "Fm-3m", "share_of_atoms": 0.4, "formation_energy_eV_per_atom": -2.831, "structure_is_from": "the Materials Project"}], "energy_above_that_mixture_meV_per_atom": -24}, "measured": ["Measured on Ba3GeO (orthorhombic inverse perovskite, Pnma): band gap 0.58 eV (ceramic, 300 K, diffuse reflectance).", "Measured on Ba3GeO (Pnma): optical gap 0.58 eV (at an unstated temperature, by diffuse reflectance, on a polycrystal)."], "notes_on_the_results": {"notes": ["With a gap as narrow as this crystal's, r²SCAN+rVV10 can put the wrong valley lowest, as it does in Ge.", "The crystal lies 9 meV per atom above another structure of this formula, one from the Materials Project in space group Pnma. That structure has a formation energy of −1.563 eV per atom and 30.5 Å³ per atom, and is listed with 20 atoms in its primitive cell. On its own mesh of k-points, that structure's gap is 0.5 eV in r²SCAN+rVV10 (a full calculation, which looks between those k-points, may find it up to 1 eV narrower, or closed). The Materials Project or the COD lists a sample in that space group.", "No moments survive from a start with parallel spins.", "The band gap is direct, at Γ.", "In r²SCAN+rVV10, a gap as narrow as this crystal's is often half the real one, or less."]}, "run_times": {"relaxation_and_ground_state": ["The learned potential PET-MAD, first guess at the structure, which DFT may not use (10 atoms): 15 s on 4 vCPUs (Intel Xeon).", "r²SCAN+rVV10 single point, 4 runs (10 atoms): from 8 s (3×3×3 k-mesh, spin-polarised) to 11 s (75 k-points, spin-polarised, light settings) on 4 vCPUs (AMD EPYC), summing to 36 s.", "r²SCAN+rVV10 relaxation (10 atoms, 75 k-points, 4 steps): 7 s on 16 vCPUs (AMD EPYC).", "r²SCAN+rVV10 single point with band energies (10 atoms, 75 k-points, bands at 59 k-points): 7 s on 16 vCPUs (AMD EPYC).", "r²SCAN+rVV10 single point with band energies, 2 runs (10 atoms, 75 k-points): 7 s (bands at 3 k-points) and 10 s (bands at 10 k-points) on 4 vCPUs (AMD EPYC).", "Together these used 8.3 vCPU-minutes."]}}